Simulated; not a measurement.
{"formula": "Gd3Mn2C6", "space_group": "P6_3/m", "property": "magnetic ground state among collinear orders", "method": {"name": "r²SCAN", "program": "dft", "known_error": "On metals of V to Ni other than oxides and halides in our tests, it told rightly whether a magnet has a net moment or is an antiferromagnet in 82 of 96, made strong magnets' net moments 14% too large on average, and gave moments to 13 of 22 that have no magnetic order. Its competing phases and elements may have used one too. Put on one zero, their energies agreed within 0.13 meV per atom in nine of ten, but about one magnetic run in fifty ended in another state."}, "notes": ["The moments are spins alone, and a site's is that within a sphere whose radius is about 0.4 of its atom's shortest bond.", "A label such as Mn1 counts that element's sites, in the structure's order.", "The polarisation is averaged over about 0.1 eV.", "Moments that are too large can reverse the polarisation's sign, as they do in iron.", "In our tests r²SCAN made most magnetic metals' net moments too large, a few by over half. A weak moment can be several times too large, and even a large one may not be real."], "caution": "Some of these results are doubtful; see the notes after them.", "structure": {"cell": {"a": 8.151, "c": 5.05}, "sites": [["Gd", "6h", 0.3828, 0.0681, 0.25], ["Mn", "2b", 0, 0, 0], ["Mn", "2c", "1/3", "2/3", 0.25], ["C", "6h", 0.0376, 0.8091, 0.25], ["C", "6h", 0.1374, 0.7171, 0.25]], "relaxed_in": "r²SCAN", "starting_structure": "a calculated one from the Materials Project"}, "values": {"magnetic_order": "ferrimagnetic", "kind_of_order_is_decided_in_this_method": true, "net_moment_μB_per_formula_unit": 18.16, "magnetisation_T": 1.46, "site_moments_μB": {"Gd": 6.98, "Mn1": -2.35, "Mn2": -1.5, "C1": 0.04}, "spin_polarisation_at_fermi_level_percent": 10, "list_of_orders": [{"order": "the ground state's order (spins opposed in none of the Mn1–Mn1 pairs at 2.52 Å, none of the Gd–Gd pairs at 3.66 Å, none at 3.82 Å and all of the Gd–Mn2 pairs at 3.09 Å)", "energy_meV_per_magnetic_atom": -31}, {"order": "spins opposed in none of the Mn1–Mn1 pairs at 2.52 Å, 1/3 of the Gd–Gd pairs at 3.66 Å, 1/3 at 3.82 Å and 5/6 of the Gd–Mn2 pairs at 3.09 Å", "energy_meV_per_magnetic_atom": -25}, {"order": "spins opposed in none of the Mn1–Mn1 pairs at 2.52 Å, 2/3 of the Gd–Gd pairs at 3.66 Å, 2/3 at 3.82 Å and 2/3 of the Gd–Mn2 pairs at 3.09 Å", "energy_meV_per_magnetic_atom": -19.4}, {"order": "parallel spins", "energy_meV_per_magnetic_atom": 0}, {"order": "spins opposed in all of the Mn1–Mn1 pairs at 2.52 Å, none of the Gd–Gd pairs at 3.66 Å, none at 3.82 Å and all of the Gd–Mn2 pairs at 3.09 Å", "energy_meV_per_magnetic_atom": 19.7}]}, "ground_state": {"method": "r²SCAN", "program": "dft", "energy_above_hull_meV_per_atom": 9}, "notes_on_the_results": {"notes": ["By their coarse meshes of k-points, the list's energies can be several meV off.", "Spins are parallel out to 2.52 Å, and opposed in all of the Gd–Mn2 pairs at 3.09 Å and in all of the Gd–Mn1 pairs at 3.15 Å.", "This is the lowest state found from 81 collinear starts. The list's distances and energies, per Gd or Mn atom, are from rougher runs with fewer k-points, on the structure relaxed from parallel spins. With the two compared states relaxed and with the full k-points, this state lies 35 meV per Gd or Mn atom below parallel spins. The list leaves out further states, from −18.6 up."]}}